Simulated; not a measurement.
{"formula": "Cs2NaCrF6", "space_group": "R-3m", "property": "surface energy and band edges", "of": {"face": "(0 1 -1 2)", "termination": "Cs, with F at 0.35 Å beneath it as cut"}, "method": {"name": "r²SCAN+U (U = 1 eV on Cr) on a slab, with HSE06 for the band edges that are marked so", "program": "dft", "known_error": "Magnets with a gap are untested, and on ten faces of other crystals ionisation energies were on average 0.8 eV too low in r²SCAN and 0.4 eV off in HSE06, and up to 1.7 and 1.1 too low. No slab in those tests had a U."}, "notes": ["The slab was started in the crystal's magnetic order, and no other was tried at the face.", "The band edges are the crystal's own, and leave out the face's states in the gap.", "The moments are sizes, for each element's outermost atoms, however deep those lie. Each is within a sphere whose radius is about 0.4 of its atom's shortest bond, so a change in that bond at the face changes the value by that alone.", "The cut breaks 24.0 Cs–F (3.11 to 3.32 Å) and 3.0 Na–F (2.25 Å) bonds per nm², for the two new faces together.", "With a U, the d or f electrons at a face may have several states, and no other was sought.", "The slab is bare and stoichiometric. A learned potential (PET-OMat) chose its cut and starting positions, from which r²SCAN+U relaxed it, with its middle held. A reconstruction may have been missed.", "The remaining notes are on the crystal's structure and ground state.", "In our tests on five chlorides and bromides, the gap in r²SCAN with a U was up to 1.5 eV too narrow. We have tested no fluoride, whose gap may be several eV too narrow.", "r²SCAN+U can choose the wrong magnetic order, or give one to a crystal that really has none."], "caution": "The crystal's structure or ground state is in some doubt; see the notes after the results.", "structure": {"cell": {"a": 6.232, "c": 30.254}, "sites": [["Cs", "6c", 0, 0, 0.1279], ["Cs", "6c", 0, 0, 0.2822], ["Na", "6c", 0, 0, 0.4033], ["Cr", "3a", 0, 0, 0], ["Cr", "3b", 0, 0, 0.5], ["F", "18h", 0.142, 0.858, 0.4617], ["F", "18h", 0.1471, 0.8529, 0.0362]], "relaxed_in": "r²SCAN+U (U = 1 eV on Cr)", "starting_structure": "a measured one from the Crystallography Open Database", "slab": {"atoms": 80, "thickness_A": 20.3, "surface_cell": {"a": 6.23, "b": 10.71, "gamma": 90.0}}}, "values": {"surface_energy_J_per_m2": 0.31, "ionisation_energy_eV": 4.93, "electron_affinity_eV": 0.82, "ionisation_energy_hse06_eV": 6.09, "electron_affinity_hse06_eV": 0.22, "gap_at_face_eV": 3.98, "filled_surface_states_above_valence_top_eV": 0.13, "tensile_surface_stress_averaged_over_directions_N_per_m": 0.3, "outer_atoms_move_out_from_slab_middle_A": {"Cs": -0.24}, "moment_within_spheres_of_topmost_atoms_μB": {"Cr": 2.4}, "their_moment_within_spheres_in_the_crystal_μB": {"Cr": 2.42}}, "ground_state": {"method": "r²SCAN+U", "program": "dft", "energy_above_hull_meV_per_atom": 0, "magnetic_order": "ferromagnetic", "kind_of_order_is_decided_in_this_method": false}, "notes_on_the_results": {"notes": ["The remaining notes are on the crystal's structure and ground state.", "The magnetic order is undecided, since the lowest states are too close to rank with confidence."]}, "run_times": {"this_property": ["The learned potential PET-OMat, first guess at the structure, which DFT may not use (20 atoms): 9 s on 4 vCPUs (AMD EPYC).", "The learned potential PET-OMat, screening and relaxations of candidate slabs, 5 runs: from 87 s (at most 96 atoms, 1 face) to 5.7 min (at most 96 atoms, 12 faces) on 16 vCPUs (AMD EPYC), summing to 19 min.", "r²SCAN+U relaxation in a fixed cell, 3 runs (spin-polarised, cell with vacuum): from 59 s (60 atoms, 6 k-points, 4 steps) to 2.0 min (80 atoms, 4 k-points, 5 steps) on 16 vCPUs (AMD EPYC), summing to 4.8 min.", "r²SCAN+U single point, 3 runs (spin-polarised): from 28 s (40 atoms, 24 k-points) to 93 s (80 atoms, 4 k-points, cell with vacuum) on 16 vCPUs (AMD EPYC), summing to 3.0 min.", "r²SCAN+U single point, 2 runs (20 atoms, spin-polarised): 16 s (32 k-points) and 42 s (40 k-points) on 4 vCPUs (Intel Xeon).", "r²SCAN+U single point (80 atoms, 8 k-points, spin-polarised, cell with vacuum): 6 s on one H100 GPU.", "r²SCAN+U relaxation in a fixed cell, 3 runs (spin-polarised, cell with vacuum): from 91 s (80 atoms, 6 k-points, 3 steps) to 4.5 min (120 atoms, 6 k-points, 5 steps) on 16 vCPUs (AMD EPYC), summing to 8.3 min.", "r²SCAN+U single point, 10 runs (spin-polarised): from 29 s (60 atoms, 4 k-points, cell with vacuum) to 12 min (60 atoms, 81 k-points, cell with vacuum) on 16 vCPUs (AMD EPYC), summing to 30 min.", "r²SCAN+U single point (20 atoms, 40 k-points, spin-polarised): 33 s on 4 vCPUs (AMD EPYC).", "r²SCAN+U single point with band energies, 3 runs (bands at 14 k-points, spin-polarised, cell with vacuum): from 2.7 min (80 atoms, 8 k-points) to 6.7 min (120 atoms, 8 k-points) on 16 vCPUs (AMD EPYC), summing to 15 min.", "r²SCAN+U single point with band energies (20 atoms, 25 k-points, bands at 1 k-point, spin-polarised): 15 s on 4 vCPUs (AMD EPYC).", "HSE06 single point with band energies (20 atoms, 25 k-points, bands at 4 k-points, spin-polarised): 39 s on 16 vCPUs (AMD EPYC).", "HSE06 single point, 3 runs (4 k-points, spin-polarised, cell with vacuum): from 2.2 min (60 atoms) to 8.3 min (80 atoms) on 16 vCPUs (AMD EPYC), summing to 15 min.", "Together these used 25 vCPU-hours and 6 s of an H100.", "These runs were for 4 cuts of its faces together."]}}